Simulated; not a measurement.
{"formula": "CsAg2OsBr8", "space_group": "P-1", "property": "band gap", "method": {"name": "HSE06, without phonons or spin–orbit coupling", "program": "dft", "known_error": "In our tests HSE06 left no gap in two magnets that are measured to have one of about 1 eV or more."}, "notes": ["The calculation keeps the crystal's symmetry, so it could miss a gap that needs orbitals or charges to order, or atoms to pair.", "Spin–orbit coupling, which is left out, can open a gap in a partly filled 4d or 5d shell.", "The remaining notes are on the crystal's structure and ground state.", "Without a U, r²SCAN+rVV10 can turn an insulating oxide or halide with moments into a metal.", "The magnetic orders were compared without spin–orbit coupling, which is strong on Os, and can change which is lowest.", "r²SCAN+rVV10 can give a metal moments that are too large, or that the real one lacks, and can choose the wrong order."], "caution": "The crystal's structure or ground state is in some doubt; see the notes after the results.", "values": {"band_gap_eV": 0.0}, "structure": {"cell": {"a": 6.699, "b": 6.795, "c": 8.175, "alpha": 77.81, "beta": 84.7, "gamma": 89.42}, "sites": [["Cs", "1a", 0, 0, 0], ["Ag", "2i", 0.4734, 0.5001, 0.7727], ["Os", "1g", 0, 0.5, 0.5], ["Br", "2i", 0.0206, 0.5447, 0.7922], ["Br", "2i", 0.1916, 0.815, 0.3981], ["Br", "2i", 0.3163, 0.3035, 0.5228], ["Br", "2i", 0.4877, 0.2187, 0.0498]], "relaxed_in": "r²SCAN+rVV10", "starting_structure": "a calculated one from the Alexandria database"}, "ground_state": {"method": "r²SCAN+rVV10", "program": "dft", "energy_above_hull_meV_per_atom": 42, "band_gap_eV": 0.0, "band_gap_with_spin_orbit_eV": 0.0, "magnetic_order": "antiferromagnetic"}, "notes_on_the_results": {"notes": ["The bands touch, cross or nearly do, so any gap is under 0.05 eV.", "The band edges aren't followed once the gap has closed, so how far the bands overlap or have crossed is unknown.", "The remaining notes are on the crystal's structure and ground state.", "The crystal's relaxation moved far from the starting structure."]}, "run_times": {"this_property": ["HSE06 single point with band energies, 5 runs (24 atoms, 12 k-points, spin-polarised): from 86 s (bands at 10 k-points) to 2.8 min (bands at 15 k-points) on 32 vCPUs (Intel Xeon), summing to 10 min.", "PBEsol+U single point, 6 runs (24 atoms, 4 k-points, spin-polarised): 12 to 20 s each on 4 vCPUs (Intel Xeon), summing to 1.7 min.", "PBEsol+U search for the lowest filling of the orbitals (24 atoms, 4 k-points, spin-polarised, light settings): 2.7 min on 4 vCPUs (Intel Xeon).", "Together these used 5.8 vCPU-hours."]}}